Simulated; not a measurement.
{"formula": "LaRh3Zn2", "space_group": "P6/mmm", "property": "electric field gradients and quadrupole couplings", "method": {"name": "r²SCAN", "program": "dft", "known_error": "In our tests on 74 crystals, 83 quadrupole couplings of various elements lay typically 10% from the measured ones, and within 25% four times in five, though small ones can be far off."}, "notes": ["The gradients are for atoms at rest. Vzz is the tensor's principal value of largest size. A coupling is the size of eQVzz/h, for the isotope's tabulated quadrupole moment Q (Stone, IAEA, INDC(NDS)-0833, 2021)."], "caution": "Some of these results are doubtful; see the notes after them.", "structure": {"cell": {"a": 5.497, "c": 3.948}, "sites": [["La", "1a", 0, 0, 0], ["Rh", "3g", 0.5, 0, 0.5], ["Zn", "2c", "1/3", "2/3", 0]], "relaxed_in": "r²SCAN", "starting_structure": "a calculated one from the Open Quantum Materials Database"}, "values": {"sites": {"La": {"Vzz_1e21_V_per_m2": 5.78, "asymmetry": 0.0, "Vzz_axis": "along c", "isotope": "139La", "quadrupole_coupling_size_MHz": 28.8, "highest_NQR_line_MHz": 6.17}, "Rh": {"Vzz_1e21_V_per_m2": -9.12, "asymmetry": 0.81}, "Zn": {"Vzz_1e21_V_per_m2": -7.5, "asymmetry": 0.0, "isotope": "67Zn", "quadrupole_coupling_size_MHz": 22.1, "highest_NQR_line_MHz": 6.63}}}, "ground_state": {"method": "r²SCAN", "program": "dft", "energy_above_hull_meV_per_atom": 15, "magnetic_order": "none"}, "notes_on_the_results": {"notes": ["At Rh and Zn, a coarser mesh of k-points may change the gradient by up to a quarter, or by 0.04 × 10²¹ V/m² where it is small.", "Where the asymmetry is near 1, Vzz's sign and axis say little."]}, "run_times": {"this_property": ["r²SCAN single point with electric field gradients, 2 runs (6 atoms): 23 s (2,304 k-points) and 37 s (4,725 k-points) on 4 vCPUs (AMD EPYC)."]}}